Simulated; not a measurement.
{"formula": "Zr3Ni2Ga6", "space_group": "Pmmn", "property": "electric field gradients and quadrupole couplings", "method": {"name": "r²SCAN", "program": "our DFT code", "known_error": "In our tests on 74 crystals, none a known magnet or with a U, 83 quadrupole couplings lay typically 10% from the measured ones, but small ones can be far off, and in four salts with nearly degenerate d orbitals Fe's Mössbauer splittings were mostly 1.6 to 3 times too large."}, "notes": ["The gradients are for atoms at rest. Vzz is the tensor's principal value of largest size. A coupling is the size of eQVzz/h, for the isotope's tabulated quadrupole moment Q (Stone, IAEA, INDC(NDS)-0833, 2021). A site's number counts its element's sites in the structure's order.", "The gradient at Ni is less sure than the known error says. In our repeats of gradients over 0.3 × 10²¹ V/m² that passed our other checks, our DFT code's and VASP's sizes differed by over a quarter at 17 of 48 sites of Ni and 12 of 44 of Ir, against 4% of all others.", "The gradients are those of the magnetic state, whose order, uneven filling of the orbitals or slight distortion can give a site a gradient or an asymmetry that the structure's symmetry forbids. Where it makes a site's atoms differ, the largest is given. An NQR line leaves out the hyperfine field of that order, which would split it."], "caution": "Some of these results are doubtful; see the notes after them.", "values": {"sites": {"Zr1": {"Vzz_1e21_V_per_m2": -2.37, "asymmetry": 0.68, "isotope": "91Zr", "quadrupole_coupling_size_MHz": 10.1, "highest_NQR_line_MHz": 2.82}, "Zr2": {"Vzz_1e21_V_per_m2": -3.45, "asymmetry": 0.54, "isotope": "91Zr", "quadrupole_coupling_size_MHz": 14.7, "highest_NQR_line_MHz": 4.19}, "Ni": {"Vzz_1e21_V_per_m2": 1.92, "asymmetry": 0.84, "isotope": "61Ni", "quadrupole_coupling_size_MHz": 7.53, "highest_NQR_line_MHz": 4.19}, "Ga1": {"Vzz_1e21_V_per_m2": 9.45, "asymmetry": 0.19, "Vzz_axis": "along a", "isotope": "69Ga", "quadrupole_coupling_size_MHz": 39.1, "highest_NQR_line_MHz": 19.7}, "Ga2": {"Vzz_1e21_V_per_m2": -5.12, "asymmetry": 0.8, "Vzz_axis": "along b", "isotope": "69Ga", "quadrupole_coupling_size_MHz": 21.2, "highest_NQR_line_MHz": 11.7}, "Ga3": {"Vzz_1e21_V_per_m2": 5.84, "asymmetry": 0.09, "Vzz_axis": "at 87° to its shortest bond (to Ni)", "isotope": "69Ga", "quadrupole_coupling_size_MHz": 24.1, "highest_NQR_line_MHz": 12.1}, "Ga4": {"Vzz_1e21_V_per_m2": -5.4, "asymmetry": 0.77, "Vzz_axis": "along b", "isotope": "69Ga", "quadrupole_coupling_size_MHz": 22.3, "highest_NQR_line_MHz": 12.2}}}, "structure": {"origin_choice": 2, "cell": {"a": 5.359, "b": 8.621, "c": 7.634}, "sites": [["Zr", "2a", 0.25, 0.25, 0.2345], ["Zr", "4e", 0.25, 0.5343, 0.648], ["Ni", "4c", 0, 0, 0], ["Ga", "2a", 0.25, 0.25, 0.8777], ["Ga", "2b", 0.25, 0.75, 0.9345], ["Ga", "4e", 0.25, 0.5658, 0.2534], ["Ga", "4f", 0.0106, 0.25, 0.556]], "relaxed_in": "r²SCAN", "starting_structure": "a guess, made by putting other elements into another crystal's structure, and relaxing or resizing it with learned potentials"}, "ground_state": {"method": "r²SCAN", "program": "our DFT code", "energy_above_hull_meV_per_atom": 63, "magnetic_order": "antiferromagnetic", "kind_of_order_is_decided_in_this_method": false}, "notes_on_the_results": {"notes": ["By Löwdin's projections, Ga1's p orbital along the axis of Vzz holds 0.58 electrons, and the two across it 0.83 each on average; Ga3's p orbital along the axis of Vzz holds 0.72 electrons, and the two across it 0.83 each on average; Ga4's p orbital along the axis of Vzz holds 0.86 electrons, and the two across it 0.75 each on average. These counts move charge from anions to cations, so they compare only between sites with like neighbours, and to about 0.03 electron. In our tests such counts followed large changes of a gradient, but not always those of about 10%.", "At Zr1, Zr2 and Ni, a coarser mesh of k-points may change the gradient by up to a quarter, or by 0.04 × 10²¹ V/m² where it is small.", "Where the asymmetry is near 1, Vzz's sign and axis say little.", "The remaining notes are on the crystal's structure and ground state.", "The magnetic order is undecided, since the lowest states are too close to rank with confidence. DFT often gives a metal weak moments that the real one lacks, so this one's may not be real."]}, "run_times": {"this_property": ["Our DFT code, r²SCAN single point with electric field gradients, 2 runs (22 atoms, spin-polarised): 2.6 min (240 k-points) and 6.4 min (540 k-points) on 16 vCPUs (Intel Xeon).", "Our DFT code, r²SCAN single point (22 atoms, 240 k-points, spin-polarised): 3.9 min on 16 vCPUs (Intel Xeon).", "Together these used 3.5 vCPU-hours."]}}